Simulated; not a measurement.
{"formula": "RbH", "space_group": "Fm-3m", "property": "point defect", "of": {"defect": "interstitial H"}, "method": {"name": "HSE06 supercell at one k-point, with the atoms held where r²SCAN+rVV10 left them after a search in PBEsol, and corrected for its size", "program": "VASP 6.6.1, with our DFT code for the band gap and the permittivities, and pydefect 0.10.1 for the correction", "known_error": "Hydrogen's levels were 0.09 eV from measured ones on average in eight semiconductors, though in wide gaps it came out deep where a shallow state is also seen."}, "notes": ["Charges from +1 to −1 were calculated, in a supercell of 54 atoms whose images lie 12.6 Å apart. There, at one mean-value k-point, away from Γ, VASP relaxed ten defect structures with PBEsol, and then, with r²SCAN+rVV10, the best at each charge that the defect held. A relaxation stops, often at its first step in the second functional, once it is predicted to gain under 4 meV more in the first or 8 meV in the second, and that gain is counted. One that runs out of steps may have up to 50 meV left. The size correction (after Kumagai and Oba) uses a static permittivity of 7.2.", "Only the nearest neighbours are listed, so longer bonds may be left out.", "The remaining notes are on the crystal's structure and ground state.", "The gap in r²SCAN+rVV10 is typically 20 to 30% too narrow, by our tests."], "caution": "Some of these results are doubtful; see the notes after them.", "values": {"host_band_gap_eV": 3.9, "stable_charges": [1, -1], "transition_levels": [{"charges": "+1/-1", "above_valence_band_eV": 2.73, "below_conduction_band_eV": 1.17}]}, "structure": {"cell": {"a": 5.948}, "sites": [["Rb", "4a", 0, 0, 0], ["H", "4b", 0.5, 0.5, 0.5]], "relaxed_in": "r²SCAN+rVV10", "starting_structure": "a measured one, of the deuterated compound, from the Crystallography Open Database"}, "ground_state": {"method": "r²SCAN+rVV10", "program": "our DFT code", "energy_above_hull_meV_per_atom": 0, "magnetic_order": "none"}, "notes_on_the_results": {"notes": ["VASP then ran HSE06 on three of the defect's structures and on the perfect cell, with the atoms held. Those are the states that were stable in r²SCAN or might become so, and the hybrid hasn't tested any other charge. The valence-band top is the perfect cell's highest level, moved by r²SCAN's step from its k-point to the true top, and the gap of 3.9 eV is HSE06's by our DFT code.", "As the Fermi level rises through the gap, the defect's charge goes from +1 to −1. (+1/−1) lies 2.73 eV above the valence-band top and 1.17 eV below the conduction-band bottom. It takes more than one electron at once (negative U), and there the charge 0 lies 0.22 eV higher.", "Counting from the valence-band top, the study from r²SCAN+rVV10's energies, in the same gap, has (+1/−1) at 2.64 eV.", "At a charge of −1, it has 4 Rb at 2.52 Å and 4 H at 2.92 to 2.97 Å. At a charge of +1, it has 1 H at 0.76 Å.", "HSE06 often makes so wide a gap too narrow, by a few tenths of an eV or, in the widest, by over 2 eV, so levels may lie further from one edge or both than is given, and one just inside the true gap may be missed.", "The remaining notes are on the crystal's structure and ground state.", "Learned potentials relaxed some other structures of this formula and put them higher, and DFT didn't calculate them, so one may still be lower."]}, "run_times": {"this_property": ["Our DFT code, r²SCAN single point, 2 runs (2 atoms): 3 s (6×6×6 k-mesh) and 4 s (9×9×9 k-mesh) on 4 vCPUs (AMD EPYC).", "Our DFT code, r²SCAN single point with band energies, 2 runs (2 atoms, 6×6×6 k-mesh): 4 s (bands at 47 k-points) and 4 s (bands at 3 k-points) on 4 vCPUs.", "Our DFT code, HSE06 single point with band energies (2 atoms, 5×5×5 k-mesh, bands at 1 k-point): 5 s on 16 vCPUs (AMD EPYC).", "Our DFT code, r²SCAN single point with band energies (2 atoms, 7×7×7 k-mesh, bands at 4 k-points): 4 s on 4 vCPUs (AMD EPYC).", "Our DFT code, r²SCAN DFPT Γ-point phonons, permittivity and Born charges with their ground state (2 atoms, 6×6×6 k-mesh, further k-points of its own for the field's response): 8 s on 4 vCPUs (AMD EPYC).", "pydefect, finite-size charge corrections, 12 runs: 2 to 3 s each on 4 vCPUs, summing to 26 s.", "Its runs, timed or not, include those on the perfect crystal, and the semilocal search for the defect's structures."]}}